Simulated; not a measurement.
{"formula": "LaAuGe3", "space_group": "Cmcm", "property": "electric field gradients and quadrupole couplings", "method": {"name": "r²SCAN", "program": "dft", "known_error": "These runs use's own PAW data, which differ from the ground state's."}, "notes": ["The gradients are for atoms at rest. Vzz is the tensor's principal value of largest size. A coupling is the size of eQVzz/h, for the isotope's tabulated quadrupole moment Q (Stone, IAEA, INDC(NDS)-0833, 2021). A site's number counts its element's sites in the structure's order.", "Spin–orbit coupling is left out, which can move the gradients at and beside Au. In our tests it moved some heavy elements' by next to nothing, and Bi's in Bi₂Se₃ by over half."], "caution": "Some of these results are doubtful; see the notes after them.", "values": {"sites": {"La": {"Vzz_1e21_V_per_m2": -2.6, "asymmetry": 0.21, "isotope": "139La", "quadrupole_coupling_size_MHz": 12.9, "highest_NQR_line_MHz": 2.76}, "Au": {"Vzz_1e21_V_per_m2": -7.08, "asymmetry": 0.03, "Vzz_axis": "along b (towards a neighbouring Ge)", "isotope": "197Au", "quadrupole_coupling_size_MHz": 93.7, "highest_NQR_line_MHz": 46.8}, "Ge1": {"Vzz_1e21_V_per_m2": -9.05, "asymmetry": 0.1, "isotope": "73Ge", "quadrupole_coupling_size_MHz": 42.9, "highest_NQR_line_MHz": 7.14}, "Ge2": {"Vzz_1e21_V_per_m2": -10.6, "asymmetry": 0.08, "isotope": "73Ge", "quadrupole_coupling_size_MHz": 50.1, "highest_NQR_line_MHz": 8.34}}}, "structure": {"cell": {"a": 6.693, "b": 9.594, "c": 6.661}, "sites": [["La", "4c", 0, 0.2471, 0.25], ["Au", "4c", 0, 0.6293, 0.25], ["Ge", "4c", 0, 0.8909, 0.25], ["Ge", "8e", 0.2587, 0, 0]], "relaxed_in": "r²SCAN", "starting_structure": "a calculated one from the Alexandria database"}, "ground_state": {"method": "r²SCAN", "program": "dft", "energy_above_hull_meV_per_atom": 119, "magnetic_order": "none"}, "notes_on_the_results": {"notes": ["By Löwdin's projections in the DFT code, Au's d orbitals hold 9.53 electrons, and dxy + dx²−y² − (dxz + dyz)/2 − dz² is +0.01, with z along the axis of Vzz. These counts move charge from anions to cations, so they compare only between sites with like neighbours, and to about 0.03 electron. A positive imbalance makes Vzz more positive, but uneven p orbitals, which aren't counted, often outweigh it.", "The gradient at Au is less sure than the known error says. Those of linear gold(I) were 11 to 38% too small, and those of square-planar gold(III) up to 1.9 mm/s off, most of all where the measured one is near zero.", "At La, Ge1 and Ge2, a coarser mesh of k-points may change the gradient by up to a quarter, or by 0.04 × 10²¹ V/m² where it is small.", "The remaining notes are on the crystal's structure and ground state.", "The crystal's relaxation began in space group P2_1/m with 10 atoms in the primitive cell, and ended within 0.03 Å of the higher symmetry of space group Cmcm."]}, "run_times": {"this_property": ["r²SCAN single point with electric field gradients (10 atoms, 1,920 k-points): 48 s on 16 vCPUs (AMD EPYC).", "r²SCAN single point with electric field gradients on a coarser k-mesh as a check (10 atoms, 880 k-points): 3.6 min on 4 vCPUs (Intel Xeon).", "r²SCAN single point (10 atoms, 420 k-points): 26 s on 16 vCPUs (Intel Xeon).", "Together these used 34 vCPU-minutes."]}}